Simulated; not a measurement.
{"formula": "MnTiO3", "space_group": "R-3", "property": "the electronic and static permittivities, Born charges and optical vibrations at Γ", "method": {"name": "the dielectric response, starting from the crystal as relaxed in HSE06", "program": "our DFT code", "run_in": "HSE06", "as_run": ["Our DFT code calculated the response to a field and the vibrations at Γ by perturbation theory in HSE06, for the relaxed crystal, in its magnetic order. The force constants come from a coarser k-mesh than usual, on which soft polar vibrations come out too soft."], "by_quantity": ["birefringence: HSE06, of the electrons alone, at long wavelengths; in size", "refractive index: HSE06, of the electrons alone, at long wavelengths"], "in_general": "Perturbation theory gives the electronic permittivity and, except in most magnets, the Born charges. Where it can't take the ground state's functional, another stands in. Harmonic vibrations give the ions' part. Against measurements, r²SCAN's electronic permittivity was typically 5% off (HSE06's 2%), at worst 31% high or 66% low, and the top frequency 3%. Across 120 crystals, r²SCAN's static permittivity was typically 4% off below 20, and 21% above. Our DFT code gives the electrons' response and force constants. A repeat uses VASP. Our own scripts take slopes where runs give only forces or Berry phases, impose symmetry and sum rules, find the modes, and apply Gonze and Lee's formulas."}, "notes": ["Our DFT code calculated the response to a field and the vibrations at Γ by perturbation theory in HSE06, for the relaxed crystal, in its magnetic order. The force constants come from a coarser k-mesh than usual, on which soft polar vibrations come out too soft."], "values": {"electronic_permittivity": 4.97, "static_permittivity": 22.4, "refractive_index": 2.23, "birefringence": 0.17, "lowest_optical_vibration_at_Γ_in_cm⁻¹": 159, "highest_vibration_at_Γ_without_the_longitudinal_shift_in_cm⁻¹": 700, "highest_vibration_at_Γ_with_the_longitudinal_shift_in_cm⁻¹": 768}, "structure": {"cell": {"a": 5.121, "c": 14.295}, "sites": [["Mn", "6c", 0, 0, 0.1408], ["Ti", "6c", 0, 0, 0.3525], ["O", "18f", 0.0137, 0.3779, 0.9231]], "relaxed_in": "HSE06", "starting_structure": "a measured one from the Crystallography Open Database"}, "notes_on_the_results": {"notes": ["Electronic permittivity ε∞, with the ions held: 5.22 in the plane of a and b and 4.48 along c, with a mean of 4.97. Well below the gap and above the vibrations, the mean gives a refractive index of 2.230, and the birefringence is 0.170, with the lower index for a field along c.", "Born charges in e, as means over directions: Mn +2.63, Ti +5.00 (principal values +3.57, +5.72 and +5.72), O −2.55 (principal values −3.77, −2.46 and −1.40).", "Static permittivity, with the ions free and the cell held: 25.1 in the plane of a and b and 16.8 along c, with a mean of 22.4. Of the 17.4 that the ions add to the mean, 7.13 comes from the vibration at 283 cm⁻¹ (kinetic energy 70% O and 26% Ti), 3.13 from that at 214 cm⁻¹ (56% Mn and 41% O) and 2.29 from that at 203 cm⁻¹ (59% Mn, 21% Ti and 19% O). The polar vibrations' mean frequency, weighted by what each adds and taken over inverse squares, is 272 cm⁻¹.", "Optical vibrations at Γ, without the longitudinal shift, run from 159 to 700 cm⁻¹, and number 27. The lowest one's kinetic energy is 89% Mn, and the highest one's 99% O. With the field that a long polar wave brings, the highest frequency in any direction is 768 cm⁻¹, and that vibration's kinetic energy is 68% O and 29% Ti."]}, "run_times": {"this_calculation": ["Our DFT code, HSE06 DFPT Γ-point phonons with their ground state (10 atoms, 50 k-points, spin-polarised): 16 min on 16 vCPUs (AMD EPYC).", "Our DFT code, HSE06 single point (10 atoms, 50 k-points, spin-polarised): 43 s on 16 vCPUs (Intel Xeon).", "Our DFT code, HSE06 DFPT permittivity and Born charges with their ground state (10 atoms, 50 k-points, spin-polarised): 3.3 min on 16 vCPUs (AMD EPYC).", "Together these used 5.3 vCPU-hours."]}}